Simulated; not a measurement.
{"formula": "MnV2O6", "space_group": "C2/m", "property": "relaxed structure and formation energy", "method": {"name": "r²SCAN+U (U = 1.7 eV on Mn and 1 eV on V)", "program": "dft", "known_error": "On oxides and halides with a U in our tests, it missed measured formation enthalpies by 0.03 eV per atom and volumes by 1% on average. Its competing phases and elements may have used any of our builds. Put on one zero, their energies agreed within 0.13 meV per atom in nine of ten, but about one magnetic run in fifty ended in another state."}, "notes": ["The hull is built from a list of measured and predicted phases of these elements, in the same method. Most of those were relaxed by a learned potential and then loosely by DFT, which in a few left the potential's cell as it was.", "The energies of the metals with a U, and of O₂, F₂ and Cl₂, each have a shift that is fitted to measured formation enthalpies.", "A label such as O1 counts that element's sites, in the structure's order.", "The formation energy is relative to Mn's fitted energy, V's fitted energy and O₂'s fitted energy.", "In our tests on oxides of divalent Mn or Ni, the gap in r²SCAN with a U was mostly too narrow, by up to 1.8 eV.", "r²SCAN+U can choose the wrong magnetic order, or give one to a crystal that really has none."], "caution": "Some of these results are doubtful; see the notes after them.", "values": {"formation_energy_eV_per_atom": -2.333, "energy_above_hull_meV_per_atom": 0, "band_gap_eV": 1.28, "gap_is_direct": false, "least_direct_gap_eV": 1.44, "density_g_per_cm3": 4.13, "volume_Å3_per_atom": 11.28, "magnetic_order": "ferromagnetic", "kind_of_order_is_decided_in_this_method": false, "net_moment_μB_per_formula_unit": 5.0, "dimensions_of_bonding": 3, "is_polar": false, "nearest_neighbours_Å": {"V–O": 1.67, "Mn–O": 2.08}, "neighbours": {"Mn": "6 O (2 at 2.08 and 4 at 2.22 Å) [MnO₆ octahedron, angles 76 to 104°]", "V": "5 O (4 at 1.67 to 1.85 and 1 at 2.12 Å) [distorted VO₅ square pyramid; 1 more O at 2.51 Å]", "O1": "1 V at 1.67 Å and 1 Mn at 2.08 Å (V–O–Mn 135°)", "O2": "3 V (2 at 1.85 and 1 at 2.12 Å, the nearest two 143° apart)", "O3": "1 V at 1.68 Å and 2 Mn at 2.22 Å"}, "shortest_distances_of_other_pairs_Å": {"V–V": 3.18, "Mn–V": 3.43, "Mn–Mn": 3.51}, "lowest_mixture_of_other_formulas": [{"formula": "Mn2V2O7", "space_group": "C2/m", "share_of_atoms": 0.611, "formation_energy_eV_per_atom": -2.33}, {"formula": "V2O5", "space_group": "P4/n", "share_of_atoms": 0.389, "formation_energy_eV_per_atom": -2.296, "structure_is_from": "our own calculations"}], "energy_above_that_mixture_meV_per_atom": -16}, "measured": ["Measured at an unlisted temperature: a = 9.289 Å, b = 3.535 Å, c = 6.763 Å and β = 112.64° (Müller-Buschbaum and Kobel, Journal of Alloys and Compounds, 1991; COD 2002874). The relaxed volume is 0.9% smaller. In the measured cell, the relaxed fractional coordinates put every atom within 0.02 Å of its measured place.", "The measured magnetic order of its Mn atoms is antiferromagnetic, down to 5 K, by magnetisation measurements, on a polycrystal (Hsu et al., Crystals, 2025).", "The measured Néel temperature of its Mn atoms is 20 K, from magnetisation measurements, on a polycrystal (Hsu et al., Crystals, 2025).", "A real order can be non-collinear, or repeat over a longer distance than any of the few arrangements that are calculated.", "Measured: band gap 1.31 eV (powder, diffuse reflectance).", "Measured: formation enthalpy -477.9 kcal/mol, or -2.303 eV/atom (298 K, calorimetry).", "Measured: formation enthalpy -477.9 kcal/mol (powder, 298.15 K, from the elements, solution calorimetry).", "Measured: smallest direct gap 1.44 eV (powder, diffuse reflectance).", "Measured: volume 11.39 Å³/atom (diffraction)."], "structure": {"cell": {"a": 9.325, "b": 3.505, "c": 6.742, "beta": 112.86}, "sites": [["Mn", "2a", 0, 0, 0], ["V", "4i", 0.1892, 0, 0.6484], ["O", "4i", 0.033, 0, 0.7127], ["O", "4i", 0.3062, 0, 0.4349], ["O", "4i", 0.344, 0, 0.8838]], "relaxed_in": "r²SCAN+U (U = 1.7 eV on Mn and 1 eV on V)", "before_relaxation": {"source": "a calculated one from the Open Quantum Materials Database", "space_group": "P-1", "cell": {"a": 3.571, "b": 4.923, "c": 6.513, "alpha": 68.44, "beta": 75.52, "gamma": 69.15}, "sites": [["Mn", "1a", 0, 0, 0], ["V", "2i", 0.1795, 0.272, 0.3614], ["O", "2i", 0.0144, 0.6624, 0.2958], ["O", "2i", 0.3085, 0.8191, 0.5665], ["O", "2i", 0.3334, 0.2069, 0.1092]]}}, "notes_on_the_results": {"notes": ["DFT reaches this structure both by itself and after a learned potential has taken the relaxation's first steps. No distortion of lower symmetry was looked for, except any that an order of spins or orbitals brings, so the crystal may be unstable against one.", "Another state ties with parallel spins, which are shown by convention.", "The crystal's relaxation began in space group P-1 with 9 atoms in the primitive cell, and ended within 0.03 Å of the higher symmetry of space group C2/m.", "Through its 6 O, Mn shares edges with 2 Mn, and corners with 6 V. Through its 5 O, V shares edges with 2 V, and corners with 3 Mn and 2 V (V–O–V 143°).", "The V₂O₅ in the mixture lies 11 meV per atom below a measured form, which is in space group Pmmn (COD 2020756).", "Another structure of this formula, one from the Materials Project in space group C2/c, lies 1 meV per atom below the crystal, which counts as a tie, and its volume is about 24% larger.", "The relaxed crystal is itself among the listed phases, one from the Materials Project, and the Materials Project or the COD lists a sample in its space group.", "The magnetic order is undecided, since the lowest states are too close to rank with confidence.", "The gap depends on the order: in r²SCAN+U and on the same k-points, another state, with opposed spins and no net moment, has a gap that is 0.28 eV wider.", "Occupations of the d shells' natural orbitals, out of 1 for each spin, with U = 1.7 eV on Mn and 1 eV on V: Mn, majority 0.99 × 3, 0.96, 0.95 and minority 0.10, 0.08, 0.03 × 2, 0.02; V, majority 0.38, 0.37, 0.33, 0.32, 0.29 and minority 0.36, 0.34, 0.28, 0.27, 0.24.", "The band gap is indirect, from the zone-boundary point k = (1, 0, −0.5) to the zone-boundary point k = (0, 0, 0.5). Both edges of the gap belong to the majority spin. The least direct gap within one spin lies at a point near k = (0.54, 0.38, −0.52). Here k is in the reciprocal axes of the conventional cell."]}, "run_times": {"relaxation_and_ground_state": ["The learned potential PET-OMat, first guess at the structure, which DFT may not use (9 atoms): 7 s on 4 vCPUs (Intel Xeon).", "r²SCAN+U single point, 12 runs (spin-polarised): from 7 s (9 atoms, 108 k-points, light settings) to 33 s (9 atoms, 120 k-points, light settings) on 4 vCPUs, summing to 2.9 min.", "r²SCAN+U single point, 8 runs (spin-polarised): from 7 s (9 atoms, 450 k-points) to 18 s (36 atoms, 36 k-points, light settings) on 16 vCPUs (AMD EPYC), summing to 88 s.", "r²SCAN+U relaxation, 4 runs (spin-polarised): from 12 s (18 atoms, 48 k-points, 6 steps) to 23 s (9 atoms, 100 k-points, 10 steps) on 16 vCPUs (AMD EPYC), summing to 62 s.", "r²SCAN+U single point with band energies, 3 runs (9 atoms, 450 k-points, spin-polarised): from 9 s (bands at 75 k-points) to 15 s (bands at 181 k-points) on 16 vCPUs (AMD EPYC), summing to 33 s.", "Together these used 61 vCPU-minutes."]}}